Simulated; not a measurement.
{"formula": "BaBi2Ta2O9", "space_group": "I4/mmm", "property": "pair of antisites", "of": {"defect": "Ba and Bi on each other's sites", "charge": 0}, "method": {"name": "r²SCAN supercell, relaxed in a fixed cell", "program": "dft", "known_error": "It wasn't checked against measurement; in our tests larger cells changed it by up to 0.52 eV, and may change it by more where the two atoms aren't neighbours or leave their sites."}, "notes": ["Two nearby atoms of unlike elements, from among Ba, Bi and Ta, were exchanged in a supercell of 126 atoms that repeats every 11.8 Å, and all atoms were relaxed in the fixed cell.", "Only the neutral defect was calculated, though in a crystal with a gap a charged one may cost less.", "The values leave out spin–orbit coupling.", "The remaining notes are on the crystal's structure and ground state.", "A real form can lie above another if it is made at high pressure or temperature. DFT can also misrank two forms, as r²SCAN puts rutile above anatase, and hcp Co above bcc.", "With spin–orbit coupling a gap in r²SCAN is usually too narrow, so it needn't be nearer the real one than the gap without."], "caution": "Some of these results are doubtful; see the notes after them.", "values": {"energy_to_exchange_two_nearby_atoms_eV": -0.01}, "structure": {"cell": {"a": 3.936, "c": 24.772}, "sites": [["Ba", "2a", 0, 0, 0], ["Bi", "4e", 0, 0, 0.2013], ["Ta", "4e", 0, 0, 0.411], ["O", "2b", 0, 0, 0.5], ["O", "4d", 0, 0.5, 0.25], ["O", "4e", 0, 0, 0.3357], ["O", "8g", 0, 0.5, 0.0816]], "relaxed_in": "r²SCAN", "starting_structure": "a calculated one from the Materials Project"}, "ground_state": {"method": "r²SCAN", "program": "dft", "energy_above_hull_meV_per_atom": 17, "magnetic_order": "none"}, "notes_on_the_results": {"notes": ["Another defect let the crystal relax to a form that is 12 meV per atom lower, so the crystal is unstable at 0 K.", "The cheapest pair is Ba–Bi (4.99 Å), whose exchange takes −0.01 eV. Since that is below zero, the crystal is lower with some atoms exchanged than in this order.", "The mean distance to the atoms that were nearest to each site goes from 2.81 to 2.76 Å with Bi on Ba's site (12 O, which end at 2.47 to 3.17 Å) and from 2.31 to 2.75 Å with Ba on Bi's site (4 O). Those atoms are each site's nearest before the swap, and needn't be so afterwards. The distances that shorten by 0.4 Å or more, to under 3.6 Å, are 4 Ba–O from 3.56 to 3.00 Å and 2 O–O from 3.94 to 3.38 Å.", "The crystal's gap in r²SCAN is 2.62 eV, and the swap leaves no level deep in it, and no free electrons or holes.", "The swap is set against the supercell relaxed without it, which lies 0.14 eV under the undistorted crystal. One Ta lies 8.6 Å away, about as far as the supercell reaches, yet its bond to one O, which is 7.4 Å from the defect, goes from 2.21 to 2.42 Å. So the distortion may be that of the defect and its copies together, and a lone one's may differ. A learned potential (PET-OMat) finds the crystal itself ready to distort, as DFT does, so DFT started from the undistorted crystal. Other minima weren't looked for, and one may be lower. Also relaxed: Bi–Ta (3.94 Å), 1.01 eV higher; Ba–Ta (3.55 Å), 5.73 eV higher.", "The remaining notes are on the crystal's structure and ground state.", "The crystal lies 17 meV per atom above another structure of this formula, one built by analogy with a form of BaBi₂Nb₂O₉, in space group Cmc2_1.", "Without spin–orbit coupling, a wide gap in r²SCAN of an oxide of Bi is typically within about 10% of the measured edge of absorption."]}, "run_times": {"this_property": ["The learned potential PET-OMat, relaxations of a supercell with an antisite pair (126 atoms, 3 defect positions): 61 s on 16 vCPUs (Intel Xeon).", "r²SCAN relaxation in a fixed cell, 4 runs (126 atoms, 9 k-points): from 79 s (10 steps) to 4.5 min (20 steps) on 16 vCPUs, summing to 12 min.", "r²SCAN single point, 8 runs (126 atoms): from 49 s (16 k-points) to 2.2 min (9 k-points, spin-polarised) on 16 vCPUs (AMD EPYC), summing to 10 min.", "r²SCAN single point, 2 runs (14 atoms): 6 s (81 k-points) and 9 s (144 k-points) on 4 vCPUs (Intel Xeon 6975P-C).", "Together these used 6.2 vCPU-hours.", "Its runs, timed or not, include those on the perfect crystal."]}}